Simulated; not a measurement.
{"series": "Ta in place of Au at the dislocations of Au", "what_changes": "the dislocation", "about": "These values are gathered from the members' own records, and the series may have further members that aren't given here. A pair of members is compared in the methods that have both. The methods disagree on it if two put it in opposite orders, each by more than any stated margin, and it's otherwise too close to tell if one is within that margin. Signs are counted likewise. A percentage is null where the mean size is within the margin. Agreement between methods doesn't show that they're right.", "quantities": [{"quantity": "the binding energy at the best place found, in eV (positive for attraction)", "methods_and_checks": ["Plane-wave PAW DFT, on periodic arrays of dislocations 1 to 4 nm apart. PBEsol relaxed the structures, or RPBE those of Fe, Co and Ni, and the other methods are single points. This kind of calculation narrowly missed its check against measurements. r²SCAN gave 9 of 13 bindings within a factor of 1.5 (median error 18%), while H in Al, N in Fe, O in Ta and Ag in Al were 36 to 70% too weak. Differences between like cases had 13 of 16 signs right, but a median error of 53%, where 50% was allowed. That covers only the hosts Al, Fe, Ni, Cu, Ag, Ta and W."], "members": [{"member": "1/2⟨110⟩ 60° dislocation", "note": "Its record lists doubts.", "PBEsol": -0.04, "r²SCAN": -0.05, "RPBE": -0.05}, {"member": "1/2⟨110⟩ edge dislocation", "note": "Its record lists doubts.", "PBEsol": -0.02, "r²SCAN": 0.03, "RPBE": 0.03}], "agreement": {"margin": 0.03, "all methods": {"on_each_member's_sign": {"agree": 1, "disagree": 0, "too_close_to_tell": 1}, "on_each_pair's_order": {"agree": 0, "disagree": 0, "too_close_to_tell": 1}}, "r²SCAN against PBEsol": {"on_each_member's_sign": {"agree": 1, "disagree": 0, "too_close_to_tell": 1}, "on_each_pair's_order": {"agree": 0, "disagree": 0, "too_close_to_tell": 1}, "mean_difference": 0.02, "mean_absolute_difference_as_percent_of_the_mean_size": null, "mean_absolute_difference_in_changes_between_members_as_percent_of_their_mean_size": null}, "RPBE against PBEsol": {"on_each_member's_sign": {"agree": 1, "disagree": 0, "too_close_to_tell": 1}, "on_each_pair's_order": {"agree": 0, "disagree": 0, "too_close_to_tell": 1}, "mean_difference": 0.02, "mean_absolute_difference_as_percent_of_the_mean_size": null, "mean_absolute_difference_in_changes_between_members_as_percent_of_their_mean_size": null}}}]}